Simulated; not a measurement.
{"formula": "Fr2VI6", "space_group": "R-3m", "property": "plasma frequency and Fermi velocity", "method": {"name": "r²SCAN+U+rVV10 (U = 1 eV on V)", "program": "The DFT code and BoltzTraP2 26.3.1", "known_error": "In our tests on 28 metals, its plasma frequencies missed the measured ones by 13% in the median and were mostly too high, most of all in the magnets Fe and FeSn, at 1.7 and 2.6 times the measured."}, "notes": ["BoltzTraP2 interpolated the bands from 189 irreducible k-points. The sums over the Fermi surface are at 300 K, without spin–orbit coupling. The plasma frequency is Drude's, unscreened. All electrons are taken to have one mean free path λ, which isn't calculated. Correlations that make electrons heavier are left out.", "These figures depend on the U, and this method can leave a real Mott insulator metallic.", "These are the figures of the magnetic order that is given, and can change much with that order.", "The remaining notes are on the crystal's structure and ground state.", "Nearly all the compounds of Fr from which the hull is built are copies of like elements' compounds, so a missing competing phase is likelier than usual.", "r²SCAN+U+rVV10 can choose the wrong magnetic order, or give one to a crystal that really has none.", "With a U, an order of the d orbitals can distort a crystal far more than it really does."], "caution": "The crystal's structure or ground state is in some doubt; see the notes after the results.", "values": {"plasma_frequency_eV": 1.38, "rms_fermi_velocity_1e5_m_per_s": 1.51, "resistivity_times_mean_free_path_1e-16_ohm_m2": 44.0, "lowest_plasma_frequency_eV": 1.32, "highest_plasma_frequency_eV": 1.48, "resistivity_times_mean_free_path_along_best_axis_1e-16_ohm_m2": 38.5, "resistivity_times_mean_free_path_along_worst_axis_1e-16_ohm_m2": 47.4, "spin_polarisation_of_current_percent": 40}, "structure": {"cell": {"a": 8.103, "c": 19.728}, "sites": [["Fr", "6c", 0, 0, 0.2494], ["V", "3a", 0, 0, 0], ["I", "18h", 0.162, 0.838, 0.0806]], "relaxed_in": "r²SCAN+U+rVV10 (U = 1 eV on V)", "starting_structure": "a guess, made by putting other elements into another crystal's structure, with its cell estimated from like compounds, by learned potentials and a fit to DFT's volumes"}, "ground_state": {"method": "r²SCAN+U+rVV10", "program": "dft", "energy_above_hull_meV_per_atom": 54, "magnetic_order": "ferromagnetic", "kind_of_order_is_decided_in_this_method": false}, "notes_on_the_results": {"notes": ["The plasma frequency is 1.32 eV in the ab plane and 1.48 along c, with a root mean square of 1.38.", "The resistivity times λ is 47.4 × 10⁻¹⁶ Ω m² in the ab plane and 38.5 along c, with a harmonic mean of 44.0.", "The mean plasma frequency is 1.15 eV for the majority spin and 0.75 eV for the minority spin, which add in squares. In these sums the two spins have 1.02 and 0.31 states per eV and atom, with root-mean-square velocities of 1.44 and 1.72 × 10⁵ m/s. With one relaxation time, the current's spin polarisation is 40%, in favour of the majority spin.", "The remaining notes are on the crystal's structure and ground state.", "The crystal's structure is within 0.1 Å of space group Fm-3m.", "The crystal's relaxation began in space group Fm-3m with 9 atoms in the primitive cell, and didn't keep that symmetry.", "The magnetic order is undecided, since the lowest states are too close to rank with confidence.", "The crystal comes out as a metal with its U, which suits insulators: a U favours moments, and an order of charges or orbitals that would open a gap can be missed.", "Spin–orbit coupling takes the ground state's density of states at the Fermi level from 1.20 to 0.90 per eV per atom. So large a change may come from a sharp peak, and is then unreliable."]}, "run_times": {"this_property": ["r²SCAN+U+rVV10 single point with band energies, 5 runs (9 atoms, 6×6×6 k-mesh, spin-polarised): from 71 s (bands at 32 k-points) to 3.5 min (bands at 320 k-points) on 16 vCPUs (Intel Xeon), summing to 11 min.", "BoltzTraP2, band interpolation and Boltzmann transport, 3 runs (9 atoms, 14 bands): from 2 s (32 irreducible k-points) to 3 s (189 irreducible k-points) on 4 vCPUs (AMD EPYC), summing to 7 s.", "Together these used 3.0 vCPU-hours."]}}